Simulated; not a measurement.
{"formula": "Er2V2O7", "space_group": "Fd-3m", "property": "band gap", "method": {"name": "HSE06, without phonons or spin–orbit coupling", "program": "our DFT code", "known_error": "In our tests on seven magnetic oxides of Ti or V, HSE06's gap was 0.9 to 2.2 eV wider than the measured one."}, "notes": ["The least direct gap is taken within one spin.", "Real 4f levels can lie within the gap, and absorb light below it.", "HSE06 can hold up moments and open a false gap in a compound that is really a metal, as many with one d electron or a mixed valence are.", "The remaining notes are on the crystal's structure and ground state.", "Er is calculated as trivalent, with its 4f electrons held in the core, so their moment and levels are left out. Its PAW file is pslibrary's, regenerated with an added f projector that was set by agreement with VASP.", "r²SCAN+U can choose the wrong magnetic order, or give one to a crystal that really has none.", "A U can give moments to a compound with one d electron that really has none, as it does the metal SrVO₃, and VO₂, whose ions really pair."], "caution": "The crystal's structure or ground state is in some doubt; see the notes after the results.", "structure": {"origin_choice": 2, "cell": {"a": 9.935}, "sites": [["Er", "16c", 0, 0, 0], ["V", "16d", 0.5, 0.5, 0.5], ["O", "8a", 0.125, 0.125, 0.125], ["O", "48f", 0.4184, 0.125, 0.125]], "relaxed_in": "r²SCAN+U (U = 1 eV on V)", "starting_structure": "a calculated one from the Materials Project"}, "values": {"band_gap_eV": 2.07, "gap_type": "indirect", "valence_top_at": "W", "conduction_bottom_at": "Γ", "least_direct_gap_eV": 2.41, "least_direct_gap_at": "Γ", "sizes_of_the_largest_moments_within_atomic_spheres_μB": {"V": 0.83}}, "ground_state": {"method": "r²SCAN+U", "program": "our DFT code", "energy_above_hull_meV_per_atom": 37, "band_gap_eV": 0.53, "magnetic_order_without_4f_moments": "ferromagnetic"}, "notes_on_the_results": {"notes": ["Both edges belong to the majority spin.", "The remaining notes are on the crystal's structure and ground state.", "Learned potentials relaxed some other structures of this formula and put them higher, and DFT didn't calculate them, so one may still be lower."]}, "run_times": {"this_property": ["Our DFT code, HSE06 single point with band energies (22 atoms, 3×3×3 k-mesh, bands at 4 k-points, spin-polarised): 2.6 min on 16 vCPUs (AMD EPYC)."]}}